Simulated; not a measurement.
{"formula": "Bi5V2O12", "space_group": "C2", "property": "altermagnetism and spin splitting", "method": {"name": "r²SCAN+U (U = 1 eV on V)", "program": "dft", "known_error": "Its classing of a given order agreed with a second analysis for all 137 antiferromagnets in our tests, so it is as sure as the calculated order and structure."}, "notes": ["The values leave out spin–orbit coupling.", "The remaining notes are on the crystal's structure and ground state.", "r²SCAN+U can choose the wrong magnetic order, or give one to a crystal that really has none.", "A U can give moments to a compound with one d electron that really has none, as it does the metal SrVO₃, and VO₂, whose ions really pair.", "With a U, an order of the d orbitals can distort a crystal far more than it really does."], "values": {"is_altermagnet": false, "largest_spin_moment_within_a_sphere_μB": 0.78}, "structure": {"cell": {"a": 12.527, "b": 6.048, "c": 7.433, "beta": 107.02}, "sites": [["Bi", "2a", 0, 0, 0], ["Bi", "4c", 0.1853, 0.4959, 0.8571], ["Bi", "4c", 0.1881, 0.4968, 0.33], ["V", "2b", 0, 0.2025, 0.5], ["V", "2b", 0, 0.7362, 0.5], ["O", "4c", 0.0006, 0.0115, 0.6774], ["O", "4c", 0.0015, 0.4975, 0.3229], ["O", "4c", 0.1473, 0.259, 0.0756], ["O", "4c", 0.1497, 0.2609, 0.574], ["O", "4c", 0.1513, 0.7445, 0.0753], ["O", "4c", 0.1517, 0.7477, 0.5772]], "relaxed_in": "r²SCAN+U (U = 1 eV on V)", "starting_structure": "a calculated one from the Alexandria database"}, "ground_state": {"method": "r²SCAN+U", "program": "dft", "energy_above_hull_meV_per_atom": 79, "magnetic_order": "antiferromagnetic"}, "notes_on_the_results": {"notes": ["In the calculated order, spins are parallel out to 6.05 Å, and opposed in all of the V2–V2 pairs at 6.96 Å and in all at 7.43 Å. An element's sites are numbered as they come in the structure. The real crystal's pattern can be another.", "It isn't an altermagnet, since a translation takes one spin's atoms to the other's, which makes the two spins' bands the same at every k-point. None of the orders that were searched is one.", "The remaining notes are on the crystal's structure and ground state.", "The crystal's relaxation began in space group C2/m with 19 atoms in the primitive cell, and didn't keep that symmetry."]}}